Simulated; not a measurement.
{"formula": "Fe3Ni2Rh2", "space_group": "C2/m", "property": "plasma frequency and Fermi velocity", "method": {"name": "r²SCAN", "program": "The DFT code and BoltzTraP2 26.3.1", "known_error": "In our tests on 28 metals, its plasma frequencies missed the measured ones by 13% in the median and were mostly too high, most of all in the magnets Fe and FeSn, at 1.7 and 2.6 times the measured."}, "notes": ["BoltzTraP2 interpolated the bands from 4942 irreducible k-points. The sums over the Fermi surface are at 300 K, without spin–orbit coupling. The plasma frequency is Drude's, unscreened. All electrons are taken to have one mean free path λ, which isn't calculated. Correlations that make electrons heavier are left out.", "These are the figures of the magnetic order that is given, and can change much with that order.", "The remaining notes are on the crystal's structure and ground state.", "r²SCAN puts the magnetic metals Cr, Fe and Co too low in energy beside many of their compounds, so one that has been made can seem unstable, most of all where that element is among its competing phases.", "r²SCAN can give a metal moments that are too large, or that the real one lacks, and can choose the wrong order."], "caution": "The crystal's structure or ground state is in some doubt; see the notes after the results.", "structure": {"cell": {"a": 8.105, "b": 3.659, "c": 5.94, "beta": 100.57}, "sites": [["Fe", "2a", 0, 0, 0], ["Fe", "4i", 0.2934, 0, 0.8458], ["Ni", "4i", 0.1386, 0, 0.4307], ["Rh", "4i", 0.4172, 0, 0.284]], "relaxed_in": "r²SCAN", "starting_structure": "a calculated one from the Alexandria database"}, "values": {"plasma_frequency_eV": 4.7, "rms_fermi_velocity_1e5_m_per_s": 3.78, "resistivity_times_mean_free_path_1e-16_ohm_m2": 11.1, "lowest_plasma_frequency_eV": 4.07, "highest_plasma_frequency_eV": 5.25, "resistivity_times_mean_free_path_along_best_axis_1e-16_ohm_m2": 9.28, "resistivity_times_mean_free_path_along_worst_axis_1e-16_ohm_m2": 15.8, "spin_polarisation_of_current_percent": 49}, "ground_state": {"method": "r²SCAN", "program": "dft", "energy_above_hull_meV_per_atom": 124, "magnetic_order": "ferromagnetic"}, "notes_on_the_results": {"notes": ["The plasma frequency is 5.25 eV at 3° from a, 4.69 along b and 4.07 at 3° from the normal to the ab plane, with a root mean square of 4.70.", "The resistivity times λ is 9.28 × 10⁻¹⁶ Ω m² along a, 9.98 along b and 15.8 normal to the ab plane, with a harmonic mean of 11.1.", "The mean plasma frequency is 4.05 eV for the majority spin and 2.38 eV for the minority spin, which add in squares. In these sums the two spins have 0.13 and 0.60 states per eV and atom, with root-mean-square velocities of 7.86 and 2.11 × 10⁵ m/s. With one relaxation time, the current's spin polarisation is 49%, in favour of the majority spin.", "The remaining notes are on the crystal's structure and ground state.", "The ground state leaves out spin–orbit coupling, which is strong on Rh, and can change or remove the moments, and with them the order and any gap."]}, "run_times": {"this_property": ["r²SCAN single point with band energies, 20 runs (7 atoms, 1,176 k-points, spin-polarised): from 25 s (bands at 495 k-points) to 83 s (bands at 494 k-points) on 16 vCPUs, summing to 15 min.", "BoltzTraP2, band interpolation and Boltzmann transport, 3 runs (7 atoms, 15 bands): from 17 s (239 irreducible k-points) to 32 s (1,796 irreducible k-points) on 4 vCPUs (AMD EPYC), summing to 71 s.", "BoltzTraP2, band interpolation and Boltzmann transport (7 atoms, 15 bands, 4,942 irreducible k-points): 91 s on 32 vCPUs (Intel Xeon).", "Together these used 4.9 vCPU-hours."]}}